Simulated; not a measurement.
{"formula": "NbVO4", "space_group": "P2_1/c", "property": "band gap and magnetic moments under pressure", "method": {"name": "r²SCAN+U (U = 1 eV on V), from cells of slightly less and more volume with the shape and atoms relaxed, at 0 K", "program": "dft", "known_error": "In our tests of r²SCAN on nine mostly stiff crystals without moments, the gap's dE/d ln V was on average 1.0 eV from the measured one and its dE/dP 7 meV per GPa, though a soft crystal's error per GPa can be many times that, and those tests say nothing of a magnet's slopes."}, "notes": ["The remaining notes are on the crystal's structure and ground state.", "In our tests on oxides, the gap in r²SCAN with a U missed measured ones by 0.5 eV on average, and was about as often too wide as too narrow.", "r²SCAN+U can choose the wrong magnetic order, or give one to a crystal that really has none."], "caution": "Some of these results are doubtful; see the notes after them.", "structure": {"cell": {"a": 7.131, "b": 5.07, "c": 7.421, "beta": 100.64}, "sites": [["Nb", "4e", 0.1799, 0.2453, 0.3552], ["V", "4e", 0.3306, 0.7446, 0.1804], ["O", "4e", 0.0753, 0.5772, 0.1992], ["O", "4e", 0.1924, 0.0814, 0.0771], ["O", "4e", 0.3045, 0.5807, 0.9251], ["O", "4e", 0.4203, 0.0999, 0.8019]], "relaxed_in": "r²SCAN+U (U = 1 eV on V)", "starting_structure": "a calculated one from the Alexandria database"}, "values": {"gap_slope_with_pressure_meV_per_GPa": null, "gap_slope_with_log_volume_eV": null, "least_direct_gap_slope_with_log_volume_eV": 3.8, "log_moment_slope_with_log_volume": 0.11, "hydrostatic_bulk_modulus_GPa": 193}, "ground_state": {"method": "r²SCAN+U", "program": "dft", "energy_above_hull_meV_per_atom": 7, "band_gap_eV": 1.21, "magnetic_order": "ferromagnetic"}, "notes_on_the_results": {"notes": ["With 2% less and more volume (steps of 0.02 in ln V), and the shape and atoms relaxed, in the same magnetic order, the pressure changes by +4.03 and −3.70 GPa, which is a bulk modulus of 193 GPa. Each 1% of volume changes a by 0.29%, b by 0.29% and c by 0.42%, and the angles too.", "The r²SCAN+U gap changes by −84 meV when squeezed and by +68 meV when stretched. Those make no single slope, as the top of the valence bands moves to another k-point when stretched. The squeezed side alone gives a dE/d ln V of 4.18 eV and the stretched side 3.39, and neither counts as a result.", "The least direct gap changes by −78 meV when squeezed and by +74 meV when stretched, so its dE/d ln V is 3.80 eV and its dE/dP is −19.7 meV per GPa.", "The integral of the spin density's size, which is 0.36 μB per atom, changes by −0.21% when squeezed and by +0.24% when stretched, so d ln m/d ln V is 0.11. The net moment doesn't change.", "The remaining notes are on the crystal's structure and ground state.", "The crystal lies 7 meV per atom above another structure of this formula, one from OQMD in space group C2/m."]}, "run_times": {"this_property": ["r²SCAN+U relaxation in a fixed cell, 9 runs (24 atoms, 150 k-points, spin-polarised): from 37 s to 2.9 min (both of those: 5 steps) on 16 vCPUs, summing to 10 min.", "r²SCAN+U single point with band energies, 3 runs (24 atoms, 150 k-points, spin-polarised): from 18 s (bands at 48 k-points) to 20 s (bands at 61 k-points) on 16 vCPUs (AMD EPYC), summing to 57 s.", "Together these used 3.1 vCPU-hours."]}}